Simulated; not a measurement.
{"formula": "Yb2Ni12As7", "space_group": "P-6", "property": "orbital make-up of the electronic states", "method": {"name": "r²SCAN, with Löwdin's projections of the states", "program": "our DFT code", "known_error": "In our tests on 61 crystals, our DFT code and VASP agreed within 0.05 eV on a centre and 1 point on a share nine times in ten, but another choice of orbitals often changes a share by 10 to 60% of itself, and typically moves a centre by 0.1 eV, or by 0.3 for an early metal's d and 0.7 for a metal's p."}, "notes": ["Our DFT code projects the states on free atoms' orbitals, made orthogonal by Löwdin's method, and our own script averages over energy, so counts and shares are approximate.", "A shell's centre is the mean energy of the middle 80% of its filled states, over all its element's atoms, and its marks are the means around their 10% and 90% points. Its count includes its share of the bonds, so a formally empty shell has one too.", "Energies are from the Fermi level, and states are counted down to −12 eV, or −17 for Yb 5d, As 4s and As 4p. A shell may have gaps between its marks, so its centre is a mean and needn't be a level. Weight in a distant band can pull a mark far out, and the centre too.", "Densities of states are of both spins, and are converged to about 5%, except beside narrow peaks and in dips. Those at the Fermi level are averaged over about 0.1 eV, so beside a steep edge they take in its tail.", "The rest of the states lies in shells that aren't named, such as most elements' outer s, or in no orbital, as between the atoms. Most metals' empty p shells aren't projected on, so their neighbours' counts and shares take in part of that weight.", "The d shell of Yb is wide enough to take in part of the neighbours' states, so its weight in the filled states and at the Fermi level can be too high.", "These states are calculated without spin–orbit coupling, which would split Yb 4f.", "The remaining notes are on the crystal's structure and ground state.", "r²SCAN binds trivalent Yb too weakly, by about 0.6 eV for each Yb atom beyond its usual error, and divalent YbCl₂ by 0.4, in our tests against measurement. It also puts Yb's filled 4f levels too high, which narrows the gap of a compound of divalent Yb or closes it."], "structure": {"cell": {"a": 9.312, "c": 3.772}, "sites": [["Yb", "1a", 0, 0, 0], ["Yb", "1d", "1/3", "2/3", 0.5], ["Ni", "3j", 0.1012, 0.3886, 0], ["Ni", "3j", 0.3878, 0.2084, 0], ["Ni", "3k", 0.0438, 0.7586, 0.5], ["Ni", "3k", 0.5503, 0.1229, 0.5], ["As", "1e", "2/3", "1/3", 0], ["As", "3j", 0.0745, 0.623, 0], ["As", "3k", 0.2589, 0.0364, 0.5]], "relaxed_in": "r²SCAN", "starting_structure": "a calculated one from the Materials Project"}, "values": {"filled_shells": {"Yb 5d": {"electrons_per_atom": 2.3, "centre_eV": null, "lower_mark_eV": null, "upper_mark_eV": -0.7}, "Yb 4f": {"electrons_per_atom": 13.7, "centre_eV": -0.41, "lower_mark_eV": -0.5, "upper_mark_eV": -0.3}, "Ni 3d": {"electrons_per_atom": 8.9, "centre_eV": -2.15, "lower_mark_eV": -4.1, "upper_mark_eV": -0.8}, "As 4s": {"electrons_per_atom": 1.5, "centre_eV": -12.6, "lower_mark_eV": -13.5, "upper_mark_eV": -8.4}, "As 4p": {"electrons_per_atom": 3.8, "centre_eV": -5.02, "lower_mark_eV": -7.0, "upper_mark_eV": -2.0}}, "states_at_the_fermi_level_per_eV_per_atom": 0.78, "mean_states_per_eV_per_atom_in_ranges_from_the_fermi_level": {"−1.5 to 0 eV": 1.81, "−0.3 to 0 eV": 0.85, "0 to 0.3 eV": 0.52, "0 to 1.5 eV": 0.45}, "shares_at_the_fermi_level_percent": {"Ni 3d": 60, "As 4p": 19, "Yb 4f": 10, "Yb 5d": 6, "As 4s": 1, "the rest": 4}, "states_at_the_fermi_level_per_eV_per_atom_of_its_element": {"Yb 5d": 0.53, "Yb 4f": 0.78, "Ni 3d": 0.82, "As 4s": 0.03, "As 4p": 0.44}}, "ground_state": {"method": "r²SCAN", "program": "our DFT code", "energy_above_hull_meV_per_atom": 0, "magnetic_order": "none"}, "notes_on_the_results": {"notes": ["Part of Yb 5d lies far down, among the s bands, which pull its lower mark down to −12.7 eV, and can pull its centre too, which comes out at −4.92 eV, so neither is given as a value.", "Within 1.5 eV of the Fermi level the density of states, per eV and atom and averaged over about 0.1 eV, is highest (6.16) at −0.40 eV. It stays above half of that from −0.53 to −0.28 eV. Within 1.5 eV of the Fermi level it is lowest (0.33) at the upper end of that range."]}, "run_times": {"this_property": ["Our DFT code, r²SCAN single point with density of states (21 atoms, 250 k-points, 1,088-point k-mesh for the density of states): 2.2 min on 16 vCPUs (AMD EPYC)."]}}